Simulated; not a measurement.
{"formula": "LiPmSe2", "space_group": "R-3m", "property": "electric field gradients and quadrupole couplings", "method": {"name": "r²SCAN", "program": "our DFT code", "known_error": "In our tests on 74 crystals, 83 quadrupole couplings of various elements lay typically 10% from the measured ones, and within 25% four times in five, though small ones can be far off."}, "notes": ["The gradients are for atoms at rest. Vzz is the tensor's principal value of largest size. A coupling is the size of eQVzz/h, for the isotope's tabulated quadrupole moment Q (Stone, IAEA, INDC(NDS)-0833, 2021).", "Any hyperfine field from the 4f moments of Pm is left out.", "The remaining notes are on the crystal's structure and ground state.", "Pm is calculated as trivalent, with its 4f electrons held in the core, so their moment and levels are left out. Its PAW file is pslibrary's, regenerated with an added f projector that was set by agreement with VASP.", "The gap in r²SCAN is typically 20 to 30% too narrow, by our tests."], "caution": "The crystal's structure or ground state is in some doubt; see the notes after the results.", "structure": {"cell": {"a": 4.17, "c": 19.581}, "sites": [["Li", "3a", 0, 0, 0], ["Pm", "3b", 0, 0, 0.5], ["Se", "6c", 0, 0, 0.2522]], "relaxed_in": "r²SCAN", "starting_structure": "a calculated one from the Alexandria database"}, "values": {"sites": {"Li": {"Vzz_1e21_V_per_m2": 0.021, "asymmetry": 0.0, "Vzz_axis": "along c", "isotope": "7Li", "quadrupole_coupling_size_MHz": 0.02, "highest_NQR_line_MHz": 0.01}, "Pm": {"Vzz_1e21_V_per_m2": null}, "Se": {"Vzz_1e21_V_per_m2": -0.52, "asymmetry": 0.0}}}, "ground_state": {"method": "r²SCAN", "program": "our DFT code", "energy_above_hull_meV_per_atom": 0, "magnetic_order_without_4f_moments": "none"}, "notes_on_the_results": {"notes": ["In 10²¹ V/m², Vzz comes out as +1.24 (asymmetry 0.00) at Pm. That isn't given as a value, since the 4f electrons are frozen as a round shell, which leaves out their own gradient.", "The remaining notes are on the crystal's structure and ground state.", "Learned potentials relaxed some other structures of this formula and put them higher, and DFT didn't calculate them, so one may still be lower."]}, "run_times": {"this_property": ["Our DFT code, r²SCAN single point with electric field gradients (4 atoms, 392 k-points): 7 s on 4 vCPUs (Intel Xeon)."]}}